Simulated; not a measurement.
{"material": "amorphous Hf₅₇Zr₂₇Si₁₆ oxynitride with 18% N", "family": "amorphous high-κ oxides", "design": {"base": "Hf", "second": "Zr", "second_percent": 27, "third": "Si", "third_percent": 16, "fourth": null, "fourth_percent": 0, "nitrogen": 18}, "nominal_atomic_percent": {"Hf": 20.11, "N": 11.65, "O": 53.07, "Si": 5.64, "Zr": 9.52}, "method": "One cell of this glass, which learned potentials quenched from the melt and DFT then relaxed. One cell's values scatter about the glass's. Springs kept the hot anions from pairing. So fast a quench leaves more disorder than a real glass has, and the composition may really crystallise or unmix. VASP then calculated the cells in r²SCAN+rVV10 at one k-point, without spin. A cell counts as relaxed if no force is over 0.15 eV/Å. A learned potential proposes how the ions follow a strain or a field, and directions in which it slides are pinned. That can leave one cell's modulus a fifth too high. The moduli are Voigt's averages, an upper bound. Neighbours are counted within 1.32 times the cation's usual distance to its three nearest anions, and their means are over the cations. The mean bond length averages each kind of bond's median. The formation energy is from the elements' crystals and molecules, whose runs had their own cutoff and k-meshes, with no correction. The electrons' responses are plain r²SCAN's. The spectrum is of independent electrons on a finer mesh, with the empty bands raised by HSE06's shift. Tauc's line is fitted where α is 30,000 to 200,000 per cm, and no gap is given where it ends well below the cells' lowest transitions. The index is at 633 nm, from ε∞ in a finite field, with that spectrum's dispersion.", "check_against_measurements": {"summary": "Against measurements on dense films and bulk glasses of oxides and oxynitrides, this method's mean error, and its root-mean-square error in a change, were: density 1% low and 5% (45 cases); Young's modulus 18% low and 21% (29 cases); index 1% high and 3% (34 cases); dielectric constant κ 3% low and 37% (76 cases); Tauc gap 13% low and 23% (31 cases, and 1 with no value). Over amorphous materials of all sorts, they were 1% high and 2% for 50 bond lengths, and 1% high and 13% for 53 coordination numbers. No formation energy or thermal conductivity was compared.", "properties": {"density": {"bar": "met", "least_change_taken_as_resolved": "12%"}, "Young's modulus": {"bar": "missed, with an error in a change of 21% (23% among films), against a bar of 11% and 64% for predicting no change", "least_change_taken_as_resolved": "26%"}, "refractive index": {"bar": "missed, with an error in a change of 4.1% among films, against a bar of 3.5% and 19% for predicting no change", "least_change_taken_as_resolved": "7%"}, "dielectric constant κ": {"bar": "missed, with an error in a change of 37% (45% among films), against a bar of 15% and 90% for predicting no change", "least_change_taken_as_resolved": "57%"}, "Tauc gap": {"bar": "missed, with an error in a change of 23%, against a bar of 9% and 39% for predicting no change", "least_change_taken_as_resolved": "26%"}, "mean bond length": {"bar": "missed, with an error in a change of 2.7% among films, against a bar of 2% and 22% for predicting no change", "least_change_taken_as_resolved": "4%"}, "mean coordination number": {"bar": "missed, with an error in a change of 13% (15% among films), against a bar of 10% and 69% for predicting no change", "least_change_taken_as_resolved": "17%"}}}, "atoms_in_the_cell": {"Hf": 21, "N": 12, "O": 54, "Si": 5, "Zr": 10}, "density_g_per_cm3": 7.576, "youngs_modulus_gpa": 106.574, "mean_coordination": 5.917, "mean_bond_length_angstrom": 2.087, "formation_energy_ev_per_atom": -3.184, "static_dielectric_constant": 20.649, "refractive_index": 2.186, "tauc_gap_ev": 4.077, "bulk_modulus_gpa": 77.8, "shear_modulus_gpa": 41.903, "electronic_dielectric_constant": 4.585, "hse06_gap_between_levels_at_gamma_ev": 4.153, "failures": [], "structure_from_the_learned_potential": {"cubic_cell_side_angstrom": 10.875, "positions_angstrom": {"Hf": [[7.049, 1.693, 8.031], [7.981, 8.0, 5.972], [1.355, 0.558, 9.24], [9.39, 10.778, 7.089], [10.59, 8.502, 0.257], [9.872, 3.088, 3.157], [8.564, 0.033, 3.624], [7.246, 9.482, 8.996], [8.995, 6.703, 8.825], [6.514, 2.523, 4.615], [2.89, 9.067, 10.736], [1.497, 7.63, 8.076], [0.363, 2.059, 5.9], [4.531, 4.108, 2.072], [0.751, 0.309, 2.519], [9.437, 0.662, 10.829], [7.408, 9.02, 1.241], [5.452, 10.675, 5.966], [5.545, 6.895, 0.107], [4.728, 7.192, 7.615], [8.998, 4.054, 6.899]], "N": [[0.474, 0.418, 7.262], [6.136, 8.732, 10.535], [8.865, 1.941, 6.785], [8.04, 2.246, 3.244], [3.784, 5.496, 0.63], [10.764, 7.451, 9.414], [2.05, 5.046, 9.032], [7.997, 2.319, 10.567], [3.317, 7.437, 9.411], [0.461, 10.453, 0.128], [9.48, 4.658, 9.109], [5.641, 1.923, 6.407]], "O": [[0.711, 8.668, 6.399], [1.534, 7.916, 0.843], [5.199, 5.789, 6.318], [10.153, 1.537, 1.686], [10.295, 1.099, 4.311], [8.882, 8.714, 7.765], [3.33, 8.35, 6.792], [9.128, 7.647, 1.421], [5.597, 9.821, 2.156], [4.022, 8.06, 1.173], [1.136, 2.474, 3.05], [4.238, 10.19, 4.339], [6.877, 6.621, 4.489], [6.738, 0.42, 4.468], [2.292, 1.576, 5.766], [9.152, 4.816, 2.471], [10.241, 9.743, 2.783], [2.594, 10.628, 1.835], [7.507, 6.284, 10.196], [3.225, 2.661, 1.487], [10.696, 1.858, 9.738], [8.632, 6.195, 6.903], [7.643, 8.914, 3.34], [5.276, 2.191, 2.984], [7.949, 0.13, 1.554], [9.093, 9.727, 5.344], [2.557, 4.698, 2.801], [0.438, 3.716, 7.333], [1.866, 9.526, 8.767], [3.406, 0.164, 10.104], [1.132, 7.241, 3.402], [8.734, 9.437, 10.547], [4.915, 2.326, 9.097], [5.996, 0.202, 9.223], [8.583, 0.329, 8.916], [1.424, 10.182, 4.331], [3.837, 0.117, 7.181], [6.525, 7.08, 1.914], [2.226, 2.281, 8.782], [1.353, 6.142, 6.694], [0.865, 3.909, 0.806], [3.04, 4.046, 6.642], [4.958, 5.638, 9.183], [7.121, 10.545, 7.094], [9.375, 7.23, 4.575], [5.293, 1.123, 0.684], [7.353, 4.256, 5.488], [6.567, 7.857, 7.903], [4.099, 6.994, 3.604], [6.257, 4.025, 0.971], [10.138, 3.698, 5.073], [6.032, 8.692, 5.589], [5.432, 4.412, 3.976], [7.209, 3.73, 8.078]], "Si": [[1.88, 3.444, 1.975], [1.782, 4.751, 7.329], [6.135, 5.321, 5.134], [3.387, 5.728, 9.845], [4.806, 0.984, 10.015]], "Zr": [[7.522, 4.206, 9.975], [8.412, 6.56, 2.925], [6.994, 2.079, 1.42], [3.684, 2.266, 7.279], [2.688, 6.775, 2.238], [2.165, 10.191, 6.25], [0.137, 8.508, 4.429], [0.436, 3.765, 9.681], [5.495, 8.366, 3.641], [4.314, 0.37, 2.54]]}}, "structure_relaxed_by_dft": {"cubic_cell_side_angstrom": 10.853, "positions_angstrom": {"Hf": [[7.135, 1.683, 8.026], [7.958, 7.993, 5.974], [1.377, 0.573, 9.222], [9.443, 10.722, 7.069], [10.578, 8.485, 0.271], [9.849, 3.091, 3.149], [8.539, 0.062, 3.615], [7.254, 9.463, 8.989], [8.964, 6.672, 8.822], [6.495, 2.518, 4.616], [2.972, 9.057, 10.724], [1.517, 7.621, 8.086], [0.397, 2.068, 5.865], [4.504, 4.096, 2.111], [0.727, 0.297, 2.411], [9.404, 0.677, 10.795], [7.38, 9.023, 1.263], [5.462, 10.654, 5.998], [5.52, 6.881, 0.128], [4.752, 7.18, 7.607], [8.987, 4.065, 6.863]], "N": [[0.559, 0.414, 7.231], [6.091, 8.741, 10.528], [8.894, 1.921, 6.776], [8.021, 2.231, 3.251], [3.744, 5.477, 0.649], [10.743, 7.397, 9.416], [2.054, 5.05, 8.993], [7.878, 2.325, 10.438], [3.381, 7.379, 9.397], [0.415, 10.493, 0.192], [9.394, 4.632, 9.047], [5.656, 1.901, 6.418]], "O": [[0.767, 8.686, 6.375], [1.568, 7.947, 0.828], [5.22, 5.75, 6.348], [10.073, 1.573, 1.672], [10.269, 1.097, 4.302], [8.898, 8.686, 7.745], [3.358, 8.362, 6.822], [9.122, 7.625, 1.423], [5.564, 9.812, 2.194], [4.034, 8.011, 1.227], [1.121, 2.429, 3.024], [4.176, 10.18, 4.401], [6.841, 6.615, 4.477], [6.712, 0.408, 4.476], [2.322, 1.568, 5.692], [9.091, 4.791, 2.448], [10.18, 9.729, 2.756], [2.619, 10.581, 1.789], [7.481, 6.272, 10.201], [3.216, 2.634, 1.501], [10.684, 1.876, 9.705], [8.593, 6.184, 6.884], [7.607, 8.888, 3.352], [5.279, 2.201, 2.97], [7.911, 0.156, 1.534], [9.09, 9.704, 5.321], [2.524, 4.671, 2.813], [0.432, 3.717, 7.329], [1.824, 9.454, 8.924], [3.429, 0.174, 10.06], [1.046, 7.219, 3.345], [8.713, 9.415, 10.547], [4.927, 2.371, 9.116], [6.005, 0.211, 9.182], [8.621, 0.294, 8.888], [1.416, 10.157, 4.228], [3.813, 0.139, 7.187], [6.505, 7.08, 1.917], [2.258, 2.284, 8.765], [1.336, 6.153, 6.676], [0.842, 3.905, 0.804], [3.007, 4.026, 6.581], [5.021, 5.549, 9.209], [7.151, 10.491, 7.083], [9.342, 7.212, 4.579], [5.294, 1.111, 0.696], [7.362, 4.248, 5.441], [6.596, 7.826, 7.907], [4.069, 6.938, 3.624], [6.19, 4.041, 0.957], [10.145, 3.701, 5.062], [5.996, 8.649, 5.606], [5.399, 4.395, 3.994], [7.171, 3.72, 7.962]], "Si": [[1.862, 3.424, 1.967], [1.777, 4.753, 7.299], [6.129, 5.306, 5.132], [3.409, 5.666, 9.829], [4.828, 1.003, 9.995]], "Zr": [[7.302, 4.221, 9.871], [8.392, 6.549, 2.919], [6.976, 2.111, 1.401], [3.707, 2.277, 7.267], [2.654, 6.751, 2.239], [2.228, 10.184, 6.109], [0.107, 8.506, 4.413], [0.378, 3.798, 9.647], [5.454, 8.329, 3.648], [4.291, 0.383, 2.565]]}}, "run_times": ["melt and quench on the learned potential PET-MAD-S 1.6 (with VASP's single points, to correct its pressure), 6 runs (102 to 105 atoms): 4,093 to 10,891 s each on 4 vCPUs (AMD EPYC, Intel Xeon).", "r²SCAN+rVV10 relaxation in VASP, 6 runs (102 to 105 atoms): 217 to 1,092 s each on 16 vCPUs (AMD EPYC, Intel Xeon).", "r²SCAN response to a field in VASP, 4 runs (102 atoms): 1,118 to 1,822 s each on 16 vCPUs (AMD EPYC).", "r²SCAN+rVV10 force constants in VASP, 4 runs (102 atoms): 279 to 1,154 s each on 16 vCPUs (AMD EPYC).", "r²SCAN+rVV10 elastic constants in VASP, 6 runs (102 to 105 atoms): 766 to 1,476 s each on 16 vCPUs (AMD EPYC, Intel Xeon).", "HSE06 levels in VASP, 4 runs (102 atoms): 190 to 318 s each on 16 vCPUs (AMD EPYC, Intel Xeon).", "r²SCAN optical spectrum in VASP, 4 runs (102 atoms): 424 to 794 s each on 16 vCPUs (AMD EPYC, Intel Xeon)."]}